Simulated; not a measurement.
{"formula": "Tl2ZrW3O12", "space_group": "C2", "property": "spin–orbit splittings at the band edges", "method": {"name": "r²SCAN with spin–orbit coupling", "program": "dft", "known_error": "In our tests on 11 semiconductors with no atom heavier than tellurium, r²SCAN's split-off energies were typically 5% under the measured ones (in Carrier and Wei, arXiv:cond-mat/0403409), while its gaps are usually too narrow, and its spin splittings have had only one test against measurement (Sakano et al., arXiv:1205.3005)."}, "notes": ["The bands, and so the gap, were made self-consistent with spin–orbit coupling, with no atom moved.", "Coordinates of k are in the reciprocal axes of the conventional cell.", "The remaining notes are on the crystal's structure and ground state.", "In a wide-gap oxide of Ti, V, Nb, Ta, Mo or W, the gap in r²SCAN is typically 0 to 15% below the measured edge of absorption, by our tests."], "structure": {"cell": {"a": 12.701, "b": 7.533, "c": 7.375, "beta": 125.04}, "sites": [["Tl", "4c", 0.1443, 0, 0.3878], ["Zr", "2a", 0, 0.6204, 0], ["W", "2b", 0, 0.5829, 0.5], ["W", "4c", 0.249, 0.8331, 0.9837], ["O", "4c", 0.065, 0.633, 0.3322], ["O", "4c", 0.1227, 0.4297, 0.6909], ["O", "4c", 0.1258, 0.795, 0.6928], ["O", "4c", 0.1334, 0.4319, 0.0602], ["O", "4c", 0.1347, 0.8195, 0.0689], ["O", "4c", 0.1883, 0.1148, 0.9394]], "relaxed_in": "r²SCAN", "starting_structure": "a guess, made by putting other elements into another crystal's structure, and relaxing or resizing it with learned potentials"}, "values": {"r²SCAN_gap_without_the_coupling_eV": 3.39, "r²SCAN_gap_with_the_coupling_eV": 3.32, "valence_top_at": "near k = (1, 0, −0.42)", "conduction_bottom_at": "near k = (0.67, 0, 0.04)", "valence_spin_splitting_meV": 2, "valence_spin_splitting_coefficient_α_eV_Å": "under 0.05", "conduction_spin_splitting_meV": 120, "conduction_spin_splitting_coefficient_α_eV_Å": 0.45}, "ground_state": {"method": "r²SCAN", "program": "dft", "energy_above_hull_meV_per_atom": 3, "magnetic_order": "none"}, "notes_on_the_results": {"notes": ["Without the coupling, neither edge is a threefold level that lies clear of the other bands, so no split-off energy is given.", "Spins at the valence edge: the band's two branches lie 1.6 meV apart. The edge lies 0.087 Å⁻¹ from the zone-boundary point k = (1, 0, −0.5), where time reversal makes them meet, and 1.5 meV higher than the band there. Near that point they have no splitting that is linear in k, or one with a coefficient under 0.05 eV Å. The fit gives about 0.025, which is too small to be resolved here.", "Spins at the conduction edge: the band's two branches lie 117 meV apart. The edge lies 0.180 Å⁻¹ from the zone-boundary point k = (1, 0, 0), where time reversal makes them meet, and 27 meV lower than the band there. Near that point they part by 2αk, with a linear coefficient α of 0.45 eV Å roughly along [1 0 2] and 0.09 across it. The edge's offset is partly in a direction with less splitting, and parts the levels only as 0.131 Å⁻¹ would at the largest α. The spins keep mostly to one axis, along [3 0 −2]. Their component along it makes up 94% of their squared length, with each direction of k weighted by its splitting squared. Rashba's pattern makes up 66% of the spins' squared length, with the same weights."]}, "run_times": {"this_property": ["r²SCAN+SOC single point with band energies (18 atoms, 3×3×3 k-mesh, with a search for the band edges over many further k-points): 59 s on 16 vCPUs (AMD EPYC)."]}}